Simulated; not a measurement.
{"series": "Ions by the loss of I from IrI(CO)ₙ, in the gas", "what_changes": "the number of CO ligands, n", "about": "These values are gathered from the members' own records, and the series may have further members that aren't given here. A pair of members is compared in the methods that have both. The methods disagree on it if two put it in opposite orders, each by more than any stated margin, and it's otherwise too close to tell if one is within that margin. Signs are counted likewise. A percentage is null where the mean size is within the margin. Agreement between methods doesn't show that they're right.", "quantities": [{"quantity": "the threshold at 0 K of dissociative attachment, with the electron on what is lost, in eV", "methods_and_checks": ["A threshold is the least energy that an electron has to bring for the parts at rest, with no barrier or resonance calculated, and a negative one means that the step gives out energy. Single points in PySCF, in a triple-zeta basis with diffuse functions (quadruple zeta for CCSD(T)), on ωB97X-D3(BJ) structures, with a shared spin–orbit shift and, unless the value is vertical, zero-point energy. A member may never have been made. Each ion has the lowest form that any start reached. Other isomers weren't searched for, and may lie lower. Thresholds of attachment aren't checked against measurements."], "members": [{"member": "e⁻ + IrI → Ir + I⁻", "ωB97M-V": -0.35, "PBE0-D3(BJ)": -0.37, "r²SCAN-D4": -0.25, "B2GP-PLYP-D3(BJ)": -0.3, "CCSD(T)": -0.38}, {"member": "e⁻ + IrI(CO) → Ir(CO) + I⁻", "note": "The methods disagree on the spin of IrI(CO): the singlet is lower in B2GP-PLYP-D3(BJ), by up to 0.19 eV. The relaxed IrI(CO) is taken as the triplet in every method.", "ωB97M-V": -0.59, "PBE0-D3(BJ)": -0.52, "r²SCAN-D4": -0.56, "B2GP-PLYP-D3(BJ)": -0.69, "CCSD(T)": -0.76}, {"member": "e⁻ + IrI(CO)2 → Ir(CO)2 + I⁻", "ωB97M-V": -0.37, "PBE0-D3(BJ)": -0.06, "r²SCAN-D4": 0.03, "B2GP-PLYP-D3(BJ)": 0.04, "CCSD(T)": -0.12}, {"member": "e⁻ + IrI(CO)3 → Ir(CO)3 + I⁻", "ωB97M-V": 0.04, "PBE0-D3(BJ)": 0.03, "r²SCAN-D4": -0.09, "B2GP-PLYP-D3(BJ)": 0.18, "CCSD(T)": 0.07}], "agreement": {"margin": 0.05, "all methods": {"on_each_member's_sign": {"agree": 2, "disagree": 1, "too_close_to_tell": 1}, "on_each_pair's_order": {"agree": 4, "disagree": 1, "too_close_to_tell": 1}}, "PBE0-D3(BJ) against ωB97M-V": {"on_each_member's_sign": {"agree": 3, "disagree": 0, "too_close_to_tell": 1}, "on_each_pair's_order": {"agree": 5, "disagree": 0, "too_close_to_tell": 1}, "mean_difference": 0.0875, "mean_absolute_difference_as_percent_of_the_mean_size": 30.4, "mean_absolute_difference_in_changes_between_members_as_percent_of_their_mean_size": 56.0}, "r²SCAN-D4 against ωB97M-V": {"on_each_member's_sign": {"agree": 2, "disagree": 0, "too_close_to_tell": 2}, "on_each_pair's_order": {"agree": 4, "disagree": 1, "too_close_to_tell": 1}, "mean_difference": 0.1, "mean_absolute_difference_as_percent_of_the_mean_size": 48.9, "mean_absolute_difference_in_changes_between_members_as_percent_of_their_mean_size": 86.9}, "B2GP-PLYP-D3(BJ) against ωB97M-V": {"on_each_member's_sign": {"agree": 2, "disagree": 0, "too_close_to_tell": 2}, "on_each_pair's_order": {"agree": 5, "disagree": 0, "too_close_to_tell": 1}, "mean_difference": 0.125, "mean_absolute_difference_as_percent_of_the_mean_size": 51.9, "mean_absolute_difference_in_changes_between_members_as_percent_of_their_mean_size": 84.8}, "CCSD(T) against ωB97M-V": {"on_each_member's_sign": {"agree": 3, "disagree": 0, "too_close_to_tell": 1}, "on_each_pair's_order": {"agree": 5, "disagree": 0, "too_close_to_tell": 1}, "mean_difference": 0.02, "mean_absolute_difference_as_percent_of_the_mean_size": 35.6, "mean_absolute_difference_in_changes_between_members_as_percent_of_their_mean_size": 69.1}}}, {"quantity": "the threshold at 0 K of dissociative ionisation, in eV", "methods_and_checks": ["A threshold is the least energy that an electron has to bring for the parts at rest, with no barrier or resonance calculated, and a negative one means that the step gives out energy. Single points in PySCF, in a triple-zeta basis with diffuse functions (quadruple zeta for CCSD(T)), on ωB97X-D3(BJ) structures, with a shared spin–orbit shift and, unless the value is vertical, zero-point energy. A member may never have been made. Each ion has the lowest form that any start reached. Other isomers weren't searched for, and may lie lower. The check that follows covers only the members that are marked as within it. On 16 measured thresholds of dissociative ionisation (of halomethanes, three hydrides and three carbonyls), ωB97M-V is off by a mean of 0.25 eV (2.1%), which passes the limit of 3% that was set beforehand, as do its trends."], "members": [{"member": "e⁻ + IrI → Ir⁺ + I + 2 e⁻", "note": "The methods disagree on the spin of Ir⁺: the triplet is lower in ωB97M-V, by up to 0.13 eV. The relaxed Ir⁺ is taken as the quintet in every method. The spin–orbit shift, which is only rough for a transition metal's ions, is 0.26 eV for this value.", "ωB97M-V": 11.44, "PBE0-D3(BJ)": 11.46, "r²SCAN-D4": 11.6, "B2GP-PLYP-D3(BJ)": 11.42, "CCSD(T)": 11.23}, {"member": "e⁻ + IrI(CO) → Ir(CO)⁺ + I + 2 e⁻", "note": "The methods disagree on the spin of IrI(CO): the singlet is lower in B2GP-PLYP-D3(BJ), by up to 0.19 eV. The relaxed IrI(CO) is taken as the triplet in every method.", "ωB97M-V": 10.74, "PBE0-D3(BJ)": 11.01, "r²SCAN-D4": 11.18, "B2GP-PLYP-D3(BJ)": 10.98, "CCSD(T)": 10.86}, {"member": "e⁻ + IrI(CO)2 → Ir(CO)2⁺ + I + 2 e⁻", "note": "The triplet of Ir(CO)2⁺ lies too close to its singlet to be sure of its spin.", "ωB97M-V": 11.04, "PBE0-D3(BJ)": 11.36, "r²SCAN-D4": 11.54, "B2GP-PLYP-D3(BJ)": 11.47, "CCSD(T)": 11.26}, {"member": "e⁻ + IrI(CO)3 → Ir(CO)3⁺ + I + 2 e⁻", "ωB97M-V": 10.5, "PBE0-D3(BJ)": 10.76, "r²SCAN-D4": 10.87, "B2GP-PLYP-D3(BJ)": 10.84, "CCSD(T)": 10.61}], "agreement": {"margin": 0.05, "all methods": {"on_each_member's_sign": {"agree": 4, "disagree": 0}, "on_each_pair's_order": {"agree": 5, "disagree": 0, "too_close_to_tell": 1}}, "PBE0-D3(BJ) against ωB97M-V": {"on_each_member's_sign": {"agree": 4, "disagree": 0}, "on_each_pair's_order": {"agree": 6, "disagree": 0}, "mean_difference": 0.218, "mean_absolute_difference_as_percent_of_the_mean_size": 2.0, "mean_absolute_difference_in_changes_between_members_as_percent_of_their_mean_size": 29.2}, "r²SCAN-D4 against ωB97M-V": {"on_each_member's_sign": {"agree": 4, "disagree": 0}, "on_each_pair's_order": {"agree": 6, "disagree": 0}, "mean_difference": 0.367, "mean_absolute_difference_as_percent_of_the_mean_size": 3.4, "mean_absolute_difference_in_changes_between_members_as_percent_of_their_mean_size": 34.9}, "B2GP-PLYP-D3(BJ) against ωB97M-V": {"on_each_member's_sign": {"agree": 4, "disagree": 0}, "on_each_pair's_order": {"agree": 5, "disagree": 0, "too_close_to_tell": 1}, "mean_difference": 0.248, "mean_absolute_difference_as_percent_of_the_mean_size": 2.4, "mean_absolute_difference_in_changes_between_members_as_percent_of_their_mean_size": 46.5}, "CCSD(T) against ωB97M-V": {"on_each_member's_sign": {"agree": 4, "disagree": 0}, "on_each_pair's_order": {"agree": 5, "disagree": 0, "too_close_to_tell": 1}, "mean_difference": 0.06, "mean_absolute_difference_as_percent_of_the_mean_size": 1.5, "mean_absolute_difference_in_changes_between_members_as_percent_of_their_mean_size": 41.7}}}, {"quantity": "the threshold at 0 K of dissociative attachment, with the electron on what remains, in eV", "methods_and_checks": ["A threshold is the least energy that an electron has to bring for the parts at rest, with no barrier or resonance calculated, and a negative one means that the step gives out energy. Single points in PySCF, in a triple-zeta basis with diffuse functions (quadruple zeta for CCSD(T)), on ωB97X-D3(BJ) structures, with a shared spin–orbit shift and, unless the value is vertical, zero-point energy. A member may never have been made. Each ion has the lowest form that any start reached. Other isomers weren't searched for, and may lie lower. Thresholds of attachment aren't checked against measurements."], "members": [{"member": "e⁻ + IrI → Ir⁻ + I", "ωB97M-V": 1.18, "PBE0-D3(BJ)": 1.19, "r²SCAN-D4": 1.17, "B2GP-PLYP-D3(BJ)": 1.11, "CCSD(T)": 0.91}, {"member": "e⁻ + IrI(CO) → Ir(CO)⁻ + I", "note": "The methods disagree on the spin of IrI(CO): the singlet is lower in B2GP-PLYP-D3(BJ), by up to 0.19 eV. The relaxed IrI(CO) is taken as the triplet in every method. ωB97M-V is 0.69 eV from CCSD(T) for this value, so the main value is unsure.", "ωB97M-V": 1.44, "PBE0-D3(BJ)": 1.26, "r²SCAN-D4": 1.17, "B2GP-PLYP-D3(BJ)": 0.74, "CCSD(T)": 0.75}, {"member": "e⁻ + IrI(CO)2 → Ir(CO)2⁻ + I", "ωB97M-V": 0.93, "PBE0-D3(BJ)": 0.87, "r²SCAN-D4": 0.78, "B2GP-PLYP-D3(BJ)": 0.58, "CCSD(T)": 0.67}, {"member": "e⁻ + IrI(CO)3 → Ir(CO)3⁻ + I", "ωB97M-V": 0.53, "PBE0-D3(BJ)": 0.41, "r²SCAN-D4": 0.2, "B2GP-PLYP-D3(BJ)": 0.31, "CCSD(T)": 0.41}], "agreement": {"margin": 0.05, "all methods": {"on_each_member's_sign": {"agree": 4, "disagree": 0}, "on_each_pair's_order": {"agree": 5, "disagree": 1}}, "PBE0-D3(BJ) against ωB97M-V": {"on_each_member's_sign": {"agree": 4, "disagree": 0}, "on_each_pair's_order": {"agree": 6, "disagree": 0}, "mean_difference": -0.0875, "mean_absolute_difference_as_percent_of_the_mean_size": 9.1, "mean_absolute_difference_in_changes_between_members_as_percent_of_their_mean_size": 21.1}, "r²SCAN-D4 against ωB97M-V": {"on_each_member's_sign": {"agree": 4, "disagree": 0}, "on_each_pair's_order": {"agree": 5, "disagree": 0, "too_close_to_tell": 1}, "mean_difference": -0.19, "mean_absolute_difference_as_percent_of_the_mean_size": 18.6, "mean_absolute_difference_in_changes_between_members_as_percent_of_their_mean_size": 36.2}, "B2GP-PLYP-D3(BJ) against ωB97M-V": {"on_each_member's_sign": {"agree": 4, "disagree": 0}, "on_each_pair's_order": {"agree": 5, "disagree": 1}, "mean_difference": -0.335, "mean_absolute_difference_as_percent_of_the_mean_size": 32.8, "mean_absolute_difference_in_changes_between_members_as_percent_of_their_mean_size": 67.8}, "CCSD(T) against ωB97M-V": {"on_each_member's_sign": {"agree": 4, "disagree": 0}, "on_each_pair's_order": {"agree": 5, "disagree": 1}, "mean_difference": -0.335, "mean_absolute_difference_as_percent_of_the_mean_size": 32.8, "mean_absolute_difference_in_changes_between_members_as_percent_of_their_mean_size": 57.7}}}]}